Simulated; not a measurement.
{"formula": "Y2ScSbO7", "space_group": "Imma", "property": "dielectric response", "method": {"name": "r²SCAN perturbation theory, at 0 K", "program": "dft", "known_error": "In our tests against measurements, in r²SCAN, electronic permittivities under 5, in transition metals' compounds, were typically 10% off (4 crystals), and static ones from 20 to 40 were 16% off (20, mostly measured at room temperature)."}, "notes": ["The indices and the reflectance, at normal incidence, hold well below the gap and above the vibrations, and the polarisability is by Clausius and Mossotti's relation. A single permittivity is a mean over directions, and the single index and the reflectance follow from the mean electronic permittivity. The principal indices are listed lowest first, and the birefringence is their spread.", "Tensors have x along a and y in the plane of a and b, and a Born tensor is that of the atom at its site's listed position, with a row for each direction of the field. An element's sites are numbered in the structure's order.", "The listed frequencies are harmonic, at Γ and transverse, with each degenerate set given once. Stability away from Γ wasn't calculated.", "The values leave out spin–orbit coupling.", "The remaining notes are on the crystal's structure and ground state.", "The gap in r²SCAN is typically 20 to 30% too narrow, by our tests."], "values": {"static_permittivity": 21.3, "electronic_permittivity": 4.06, "ionic_permittivity": 17.2, "refractive_index": 2.02, "principal_refractive_indices": [2.01, 2.012, 2.024], "birefringence": 0.014, "reflectance_below_the_gap": 0.113, "electronic_polarisability_Å3_per_formula_unit": 16.7, "static_permittivity_tensor": [[22.5, 0, 0], [0, 20.2, 0], [0, 0, 21.1]], "electronic_permittivity_tensor": [[4.09, 0, 0], [0, 4.04, 0], [0, 0, 4.05]], "born_charges_e": [{"site": "Y1", "mean": 3.88, "tensor": [[3.76, 0, 0], [0, 4.09, -0.06], [0, -0.08, 3.79]]}, {"site": "Y2", "mean": 3.9, "tensor": [[3.94, 0, 0.16], [0, 3.79, 0], [0.14, 0, 3.99]]}, {"site": "Sc", "mean": 3.96, "tensor": [[3.82, 0, -0.46], [0, 4.1, 0], [-0.61, 0, 3.95]]}, {"site": "Sb", "mean": 4.81, "tensor": [[4.93, 0, 0], [0, 4.75, -0.53], [0, -0.2, 4.74]]}, {"site": "O1", "mean": -2.61, "tensor": [[-2.75, 0, 0], [0, -2.47, 0], [0, 0, -2.61]]}, {"site": "O2", "mean": -2.23, "tensor": [[-1.69, 0, 0], [0, -2.98, 0], [0, 0, -2.01]]}, {"site": "O3", "mean": -2.62, "tensor": [[-3.12, 0, 0], [0, -2.24, 0], [0, 0, -2.51]]}, {"site": "O4", "mean": -2.27, "tensor": [[-2.22, -0.07, -0.36], [-0.11, -2.26, -0.26], [-0.37, -0.27, -2.33]]}], "infrared_active_frequencies_cm-1": [67, 74, 112, 118, 123, 126, 163, 168, 175, 177, 187, 193, 234, 242, 248, 260, 264, 302, 313, 321, 329, 346, 352, 380, 394, 420, 423, 444, 449, 474, 504, 633, 651, 672, 774], "permittivity_that_each_adds": [0.01, 0.34, 1.32, 2.49, 1.23, 0.47, 0.96, 0.95, 0.19, 0.35, 0.12, 0.02, 1.05, 0.89, 1.31, 0.09, 0.08, 0.44, 0.31, 0.18, 0.77, 0.05, 0.41, 0.83, 1.13, 0.49, 0.05, 0.03, 0.05, 0.05, 0.11, 0.2, 0.09, 0.1, 0.03], "other_optical_frequencies_cm-1": [75, 125, 163, 200, 219, 222, 244, 288, 299, 330, 340, 348, 358, 396, 422, 431, 441, 497, 507, 520, 540, 570, 595, 625, 706, 727, 763, 812], "highest_polar_longitudinal_frequency_cm-1": 795}, "structure": {"cell": {"a": 7.274, "b": 7.374, "c": 10.327}, "sites": [["Y", "4a", 0, 0, 0], ["Y", "4c", 0.25, 0.25, 0.25], ["Sc", "4d", 0.25, 0.25, 0.75], ["Sb", "4b", 0, 0, 0.5], ["O", "4e", 0, 0.25, 0.1293], ["O", "4e", 0, 0.25, 0.4281], ["O", "4e", 0, 0.25, 0.8495], ["O", "16j", 0.2006, 0.0291, 0.6255]], "relaxed_in": "r²SCAN", "starting_structure": "a guess, made by putting other elements into another crystal's structure, and relaxing or resizing it with learned potentials"}, "ground_state": {"method": "r²SCAN", "program": "dft", "energy_above_hull_meV_per_atom": 0, "magnetic_order": "none"}, "notes_on_the_results": {"notes": ["Of the 17.2 that the ions add to the mean permittivity, 2.49 comes from the vibration at 118 cm⁻¹ (kinetic energy 53% Y, 22% O and 16% Sc). The lowest vibration that adds 0.1 or more is at 74 cm⁻¹ (98% Y), and adds 0.34. The polar vibrations' mean frequency, weighted by what each adds and taken over inverse squares, is 163 cm⁻¹.", "The lowest optical vibration's kinetic energy is 98% Y, and the highest one's 100% O.", "The structure's symmetry forbids piezoelectricity."]}, "run_times": {"this_property": ["r²SCAN DFPT Γ-point phonons, permittivity and Born charges with their ground state (22 atoms, 45 k-points, further k-points of its own for the field's response): 49 s on 16 vCPUs (AMD EPYC)."]}}